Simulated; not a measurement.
{"formula": "Ca2TeI2", "space_group": "R-3m", "property": "Bader charges", "method": {"name": "r²SCAN+rVV10, with Bader's analysis of the density", "program": "our DFT code", "known_error": "In our tests on over 100 crystals, our DFT code's and VASP's mean charges of an element differed by 0.01 e in the median, and by about 0.3 e at most, in perchlorates, where our DFT code's match a calculation with all the electrons."}, "notes": ["A Bader charge is not an oxidation state: in a salt it's usually smaller, and in an alloy it also counts how the atoms share the space.", "Our own script averages the atoms' charges, and gives any maximum of the density on a bond between two like atoms of a non-metal or metalloid to those atoms.", "The values leave out spin–orbit coupling.", "The remaining notes are on the crystal's structure and ground state.", "The gap in r²SCAN+rVV10 is typically 20 to 30% too narrow, by our tests.", "With spin–orbit coupling a gap in r²SCAN+rVV10 is usually too narrow, so it needn't be nearer the real one than the gap without."], "values": {"mean_charges_e": {"Ca": 1.5, "Te": -1.47, "I": -0.76}, "mean_basin_volumes_Å3": {"Ca": 14.6, "Te": 49.0, "I": 52.7}}, "structure": {"cell": {"a": 4.477, "c": 31.881}, "sites": [["Ca", "6c", 0, 0, 0.3912], ["Te", "3a", 0, 0, 0], ["I", "6c", 0, 0, 0.2203]], "relaxed_in": "r²SCAN+rVV10", "starting_structure": "a calculated one, made by putting other elements into a structure from the Materials Project or the Crystallography Open Database and relaxing it with the learned potential PET-OMat"}, "ground_state": {"method": "r²SCAN+rVV10", "program": "our DFT code", "energy_above_hull_meV_per_atom": 1, "magnetic_order": "none"}, "run_times": {"this_property": ["Our DFT code, r²SCAN+rVV10 single point with Bader charges (5 atoms, 338 k-points): 20 s on 4 vCPUs (Intel Xeon)."]}}